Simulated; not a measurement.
{"step": "HBr* → Br* + H*", "face": "tetragonal MoSi₂(112)", "about": "Part of a network of reactions for the thermal atomic layer deposition of MoSi2 on itself. The slab was cut from the crystal at rev-vdW-DF2's lattice (a = 3.215, c = 7.867 Å), and is 8.3 Å thick, with its lowest 57% of atoms held and Si outermost. In rev-vdW-DF2 it had the lowest surface energy of 19 endings of 9 low-index faces that aren't polar, each in its smallest cell, at chemical potentials midway between those of the film's equilibria with its two neighbouring solids. In rev-vdW-DF2's tests of this slab with Cl, CO and an adatom, a finer k-mesh than the energies' moved an energy of adsorption by up to 0.02 eV (1.8%), a wider cell (where the site was the same) by 0.03 eV (2.3%), and more held layers by 0.09 eV (7.4%), where the percentages are of those energies' mean size. Its outer atoms shift off their symmetric places, in patterns that lie within 0.02 eV a cell of one another. The film is taken to be this form of the crystal, though it may grow in another, or be amorphous.", "method": "Plane-wave PAW DFT in our DFT code. rev-vdW-DF2 made the structures and vibrations, from starts that learned potentials proposed, and r²SCAN+rVV10, optB88-vdW and RPBE are single points on those structures. optB88-vdW is close kin to rev-vdW-DF2, so their agreement shows little, and RPBE has no dispersion, so it binds large fragments too weakly. A star marks what is adsorbed. Each fragment is alone in its cell on a clean face, where a film that grows is crowded and rough. Energies are electronic, with no zero-point energy unless they say so. The slab is Mo24Si60, with its lowest 48 atoms held, in a cell of 1.24 nm² by 25 Å, with a dipole correction. Its k-mesh is 2×2 shifted for structures and 3×3 for energies, which are extrapolated from a Gaussian smearing of 0.2 eV. Each energy had a search for lower electronic states. rev-vdW-DF2's also tested for a magnet, and the other methods have spin only where it found one. Wavenumbers are with the slab held still, so by the reduced mass the stretch of a bond to one of its atoms is too low, by up to about half where that atom is much the lighter. Reactants and products are each at their lowest found, and apart, from runs that aren't among those timed here. Free molecules and solids were relaxed in rev-vdW-DF2 too, in cells and meshes of their own, and each method has one cutoff for them and the slab. Atoms count as bonded within 1.22 times the sum of their covalent radii plus 0.1 Å, and hollows of different stacking aren't told apart.", "search": "The learned potential PET-MAD began 18 scans and 40 guesses with the bonds half made, and refined the lowest, which it also tried at 24 other places. Another learned potential climbed from 32 copies of the lowest tops. DFT tried 4 of the lowest paths, and a lower one may exist. Moves between sites and conformers are taken to be faster than the step. One calculator jumped between all these structures, which is the likely cause of any warning on its trajectory's energy.", "known_errors": ["Against 15 barriers of small molecules on Ru, Rh, Ir and NiAl, derived from measurements (three are those of functionals that match molecular beams, one of them RPBE), the mean absolute error was 0.41 eV (46% of the mean size) in rev-vdW-DF2, 0.50 (55%) in r²SCAN+rVV10, 0.35 (39%) in optB88-vdW and 0.16 (18%) in RPBE. On average rev-vdW-DF2 put the 7 from the gas 0.56 eV (77%) too low, the 5 splittings on the surface 0.29 eV (31%) too low and the 3 recombinations 0.28 eV (22%) too high. In rev-vdW-DF2, 29 differences between them of over 0.2 eV (0.87 on average) were 58% off, and 86% had the right sign. So rev-vdW-DF2 missed our pass mark (0.2 eV and 25%, with differences under 50% off and 85% right in sign). RPBE met it. Trends between faces are barely tested. No measured case had a halogen, a precursor or a large ligand, or was on Mo or a silicide.", "A random 162 steps were searched again on PET-MAD alone, about three times as hard and from another seed. In rev-vdW-DF2 its top was over 0.1 eV lower (about 14% of a typical barrier) in 24, and that much higher in 11. Only 10 of the lower ones were converged saddles that lead to the products, and those were at most 0.5 eV lower.", "As a test of the program alone, VASP made r²SCAN+rVV10 single points on the same structures for 1099 steps of smaller fragments without spin. Its barriers differed from our DFT code's by a mean 0.004 eV (0.6% of their mean size), and by at most 0.03."], "outcome": "The top is a saddle that was converged on DFT's forces, with a negative curvature along its mode. DFT relaxations from its two sides gave the structures before and after it. Those could stop at 0.05 eV/Å, so either may be a shelf and no true minimum.", "top_above_the_reactants_eV": {"rev-vdW-DF2": 0.05, "r²SCAN+rVV10": 0.08, "optB88-vdW": 0.04, "RPBE": 0.09, "range": "0.05 eV, of values near zero (0.04 eV without RPBE)"}, "top_above_the_free_molecule_eV": {"rev-vdW-DF2": -0.26, "r²SCAN+rVV10": -0.24, "optB88-vdW": -0.3, "RPBE": 0.11, "range": "0.41 eV, 180% of their mean size (0.06 eV without RPBE)", "signs": "differ, but only by RPBE's"}, "reaction_energy_eV": {"rev-vdW-DF2": -1.78, "r²SCAN+rVV10": -1.98, "optB88-vdW": -1.83, "RPBE": -1.8, "range": "0.20 eV, 11% of their mean size (0.20 eV without RPBE)", "signs": "agree"}, "rates": {"about": "By transition-state theory, at kT/h over the highest in free energy of the top and the two sides, with no tunnelling, diffusion or count of equivalent paths. Where two fragments meet, a constant is per site, and is to be multiplied by both coverages. The adsorbate's atoms vibrate harmonically on a rigid slab, with imaginary modes and those under 50 cm⁻¹ raised to that, which understates the entropy of what is loosely bound.", "°C": [200, 300, 400], "forward": {"rev-vdW-DF2_zero_point_change_to_the_top_eV": -0.06, "rev-vdW-DF2_prefactor_over_the_top_at_300_°C_per_s": "8.4e+11", "log10_rate_constant_per_s": {"rev-vdW-DF2": [12.1, 12.1, 12.0], "r²SCAN+rVV10": [11.8, 11.8, 11.8], "optB88-vdW": [12.1, 12.1, 12.1], "RPBE": [11.7, 11.7, 11.7], "range": [0.4, 0.4, 0.4], "range_without_RPBE": [0.3, 0.3, 0.3]}}, "backward": {"rev-vdW-DF2_zero_point_change_to_the_top_eV": -0.1, "rev-vdW-DF2_prefactor_over_the_top_at_300_°C_per_s": "5.8e+12", "log10_rate_constant_per_s": {"rev-vdW-DF2": [-5.8, -2.5, -0.2], "r²SCAN+rVV10": [-8.2, -4.5, -1.9], "optB88-vdW": [-6.2, -2.8, -0.5], "RPBE": [-6.4, -3.0, -0.6], "range": [2.4, 2.0, 1.7], "range_without_RPBE": [2.4, 2.0, 1.7]}}, "from_the_gas": {"about": "Of an ideal gas that is trapped at every collision, and then either leaves or takes this step, on 15 sites a nm².", "collisions_per_site_and_s_at_10_Pa": [9000.0, 8200.0, 7500.0], "log10_chance_per_collision": {"rev-vdW-DF2": [-0.1, -0.2, -0.4], "r²SCAN+rVV10": [-0.1, -0.3, -0.4], "optB88-vdW": [0.0, -0.1, -0.2], "RPBE": [-3.3, -3.1, -2.9], "range": [3.3, 3.0, 2.7], "range_without_RPBE": [0.1, 0.2, 0.2]}}}, "in_rev-vdW-DF2": {"apart": {"HBr*": "no bond to the slab", "Br*": "Br to 1 Si", "H*": "H to 1 Si"}, "along_the_path": {"before": {"eV_against_the_top_on_the_structures_mesh": -0.06, "parting_Br1–H2_Å": 1.47, "bonded": "no bond to the slab"}, "top": {"eV_against_the_top_on_the_structures_mesh": 0.0, "parting_Br1–H2_Å": 1.62, "bonded": "no bond to the slab"}, "after": {"eV_against_the_top_on_the_structures_mesh": -1.74, "parting_Br1–H2_Å": 4.6, "bonded": "Br to 1 Si; H to 1 Si"}}, "at_the_top": {"bonds_to_the_slab_Å": "none, and the nearest contact is 1.91 Å", "own_bonds_Å": {"Br1–H2": 1.62}, "bader_charge_e": -0.26, "bader_charges_e": {"Br1": -0.32, "H2": 0.06}, "work_function_eV": {"clean": 4.58, "with_it": 5.04}, "largest_move_of_a_slab_atom_Å": 0.14, "wavenumbers_cm-1": "132i 23 45 427 582 689", "structure_Å": "Br1 0.00 0.00 2.64; H2 0.85 -1.02 1.71"}}, "notes": ["No barrier was sought between the gas and its adsorbed state."], "run_times": ["a search for a fragment's poses with the learned potential PET-MAD (86 atoms): 193 s on 16 vCPUs (AMD EPYC).", "a search for a step's saddles with the learned potential PET-MAD (86 atoms): 1,060 s on 16 vCPUs (AMD EPYC).", "rev-vdW-DF2 search for a saddle and its ends in our DFT code, with the learned potential PET-MAD choosing the steps, 2 runs (86 atoms): 409 to 998 s each on 16 vCPUs (AMD EPYC).", "rev-vdW-DF2 relaxation of a slab in our DFT code (84 atoms): 23 s on 16 vCPUs (AMD EPYC).", "rev-vdW-DF2 single point on a slab in our DFT code, with a search for lower electronic states, 3 runs (84 to 86 atoms): 16 to 218 s each on 16 vCPUs (AMD EPYC).", "r²SCAN+rVV10 single point on a slab in our DFT code, with a search for lower electronic states, 2 runs (84 to 86 atoms): 92 to 145 s each on 16 vCPUs (AMD EPYC).", "optB88-vdW single point on a slab in our DFT code, with a search for lower electronic states, 2 runs (84 to 86 atoms): 29 to 52 s each on 16 vCPUs (AMD EPYC).", "RPBE single point on a slab in our DFT code, with a search for lower electronic states, 2 runs (84 to 86 atoms): 41 to 48 s each on 16 vCPUs (AMD EPYC).", "searches for saddles and their ends with a learned potential, and not DFT (86 atoms): 21 s on one shared H100.", "rev-vdW-DF2 force constants of an adsorbate by finite differences in our DFT code (86 atoms): 167 s on 16 vCPUs (AMD EPYC)."]}